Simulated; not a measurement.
{"formula": "PaNpO4", "space_group": "R-3m", "property": "electric field gradients and quadrupole couplings", "method": {"name": "r²SCAN+U (U = 1 eV on Np)", "program": "dft", "known_error": "In our tests on 74 crystals, none a known magnet or with a U, 83 quadrupole couplings lay typically 10% from the measured ones, but small ones can be far off, and in four salts with nearly degenerate d orbitals Fe's Mössbauer splittings were mostly 1.6 to 3 times too large."}, "notes": ["The gradients are for atoms at rest. Vzz is the tensor's principal value of largest size. A coupling is the size of eQVzz/h, for the isotope's tabulated quadrupole moment Q (Stone, IAEA, INDC(NDS)-0833, 2021). A site's number counts its element's sites in the structure's order.", "Spin–orbit coupling is left out, which can move the gradients at and beside Pa and Np. In our tests it moved some heavy elements' by next to nothing, and Bi's in Bi₂Se₃ by over half.", "The gradients are those of the magnetic state, whose order, uneven filling of the orbitals or slight distortion can give a site a gradient or an asymmetry that the structure's symmetry forbids. Where it makes a site's atoms differ, the largest is given. An NQR line leaves out the hyperfine field of that order, which would split it.", "The remaining notes are on the crystal's structure and ground state.", "Few compounds of Pa have been made, so a missing competing phase is likelier than usual.", "The ground state's moments on neptunium are the spins alone, without the orbital moments that spin–orbit coupling brings. The real moments on neptunium, and their order, may be quite different, or they may vanish.", "The ground state's two gaps alone don't show whether spin–orbit coupling has inverted the bands.", "With spin–orbit coupling a gap in r²SCAN+U is usually too narrow, unless the bands are inverted, so it needn't be nearer the real one than the gap without.", "r²SCAN+U can choose the wrong magnetic order, or give one to a crystal that really has none."], "caution": "The crystal's structure or ground state is in some doubt; see the notes after the results.", "structure": {"cell": {"a": 3.915, "c": 18.74}, "sites": [["Pa", "3a", 0, 0, 0], ["Np", "3b", 0, 0, 0.5], ["O", "6c", 0, 0, 0.1166], ["O", "6c", 0, 0, 0.3674]], "relaxed_in": "r²SCAN+U (U = 1 eV on Np)", "starting_structure": "a calculated one from the Alexandria database"}, "values": {"sites": {"Pa": {"Vzz_1e21_V_per_m2": null}, "Np": {"Vzz_1e21_V_per_m2": null}, "O1": {"Vzz_1e21_V_per_m2": 0.121, "asymmetry": 0.18, "Vzz_axis": "towards a neighbouring Pa", "isotope": "17O", "quadrupole_coupling_size_MHz": 0.075, "highest_NQR_line_MHz": 0.022}, "O2": {"Vzz_1e21_V_per_m2": -0.169, "asymmetry": 0.14, "Vzz_axis": "along c (towards a neighbouring Np)", "isotope": "17O", "quadrupole_coupling_size_MHz": 0.104, "highest_NQR_line_MHz": 0.031}}}, "ground_state": {"method": "r²SCAN+U", "program": "dft", "energy_above_hull_meV_per_atom": 0, "magnetic_order": "antiferromagnetic"}, "notes_on_the_results": {"notes": ["In 10²¹ V/m², Vzz comes out as −18.6 (asymmetry 0.00) at Pa and +5.06 (asymmetry 0.03) at Np. That isn't given as a value, since the f shell may be partly filled, and this calculation can't be relied on for which of its orbitals are filled.", "By Löwdin's projections, O1's p orbital along the axis of Vzz holds 1.59 electrons, and the two across it 1.62 each on average; O2's p orbital along the axis of Vzz holds 1.62 electrons, and the two across it 1.59 each on average. These counts move charge from anions to cations, so they compare only between sites with like neighbours, and to about 0.03 electron. In our tests an imbalance of under 0.2 electron followed the gradient poorly.", "The remaining notes are on the crystal's structure and ground state.", "The electrons with a U may settle in several states, and this is the lowest that a search found in this cell."]}, "run_times": {"this_property": ["r²SCAN+U single point with electric field gradients (12 atoms, 256 k-points, spin-polarised): 60 s on 16 vCPUs (Intel Xeon).", "r²SCAN+U single point (12 atoms, 256 k-points, spin-polarised): 30 s on 16 vCPUs (Intel Xeon).", "Together these used 24 vCPU-minutes."]}}